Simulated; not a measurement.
{"series": "Responses to fields and strains: Zn0.67Mg0.33O with n Sn on cation sites and n cation vacancies, in a cell of 48 formula units, stress-free", "what_changes": "the number n", "about": "These values are gathered from the members' own records, and the series may have further members that aren't given here. A pair of members is compared in the methods that have both. The methods disagree on it if two put it in opposite orders, each by more than any stated margin, and it's otherwise too close to tell if one is within that margin. Signs are counted likewise. A percentage is null where the mean size is within the margin. Agreement between methods doesn't show that they're right.", "quantities": [{"quantity": "the wurtzite phase's static permittivity along c", "methods_and_checks": ["DFT, for one domain at 0 K, from structures that the learned potential PET-MAD proposed. Each functional has its own relaxations. Against measurements, the static permittivity of stress-free cells in r²SCAN+rVV10 had errors of +12 to +18% (2 values) in ZnO and its alloys."], "members": [{"member": "n = 0 (Zn32Mg16O48)", "r²SCAN+rVV10": 8.22, "r²SCAN": 8.32, "PBEsol": 9.02, "LDA": 8.49, "HSE06": 8.06}, {"member": "n = 1 (Zn30Mg16SnO48)", "note": "Its own record lists a doubt. The wurtzite phase's ions don't respond linearly to strains of ±0.5% in r²SCAN+rVV10, so its linear values may hold only for much smaller ones.", "r²SCAN+rVV10": 9.96, "r²SCAN": 9.21, "PBEsol": 10.14, "LDA": 11.18, "HSE06": 8.65}, {"member": "n = 2 (Zn28Mg16Sn2O48)", "r²SCAN+rVV10": 11.23, "r²SCAN": 10.27, "PBEsol": 11.55, "LDA": 11.49}], "agreement": {"margin": 0.05, "all methods": {"on_each_member's_sign": {"agree": 3, "disagree": 0}, "on_each_pair's_order": {"agree": 3, "disagree": 0}}, "r²SCAN against r²SCAN+rVV10": {"on_each_member's_sign": {"agree": 3, "disagree": 0}, "on_each_pair's_order": {"agree": 3, "disagree": 0}, "mean_difference": -0.537, "mean_absolute_difference_as_percent_of_the_mean_size": 6.2, "mean_absolute_difference_in_changes_between_members_as_percent_of_their_mean_size": 35.2}, "PBEsol against r²SCAN+rVV10": {"on_each_member's_sign": {"agree": 3, "disagree": 0}, "on_each_pair's_order": {"agree": 3, "disagree": 0}, "mean_difference": 0.433, "mean_absolute_difference_as_percent_of_the_mean_size": 4.4, "mean_absolute_difference_in_changes_between_members_as_percent_of_their_mean_size": 20.6}, "LDA against r²SCAN+rVV10": {"on_each_member's_sign": {"agree": 3, "disagree": 0}, "on_each_pair's_order": {"agree": 3, "disagree": 0}, "mean_difference": 0.583, "mean_absolute_difference_as_percent_of_the_mean_size": 6.0, "mean_absolute_difference_in_changes_between_members_as_percent_of_their_mean_size": 31.9}, "HSE06 against r²SCAN+rVV10": {"on_each_member's_sign": {"agree": 2, "disagree": 0}, "on_each_pair's_order": {"agree": 1, "disagree": 0}, "mean_difference": -0.735, "mean_absolute_difference_as_percent_of_the_mean_size": 8.1, "mean_absolute_difference_in_changes_between_members_as_percent_of_their_mean_size": 66.1}}}, {"quantity": "the wurtzite phase's e33, in C/m²", "methods_and_checks": ["DFT, for one domain at 0 K, from structures that the learned potential PET-MAD proposed. Each functional has its own relaxations. Against measurements, the constants e of stress-free cells in r²SCAN+rVV10 had errors of +9 to +43% (3 values) in ZnO and its alloys."], "members": [{"member": "n = 0 (Zn32Mg16O48)", "r²SCAN+rVV10": 1.45, "r²SCAN": 1.39, "PBEsol": 1.38, "LDA": 1.45, "HSE06": 1.31}, {"member": "n = 1 (Zn30Mg16SnO48)", "note": "Its own record lists a doubt. The wurtzite phase's ions don't respond linearly to strains of ±0.5% in r²SCAN+rVV10, so its linear values may hold only for much smaller ones.", "r²SCAN+rVV10": 2.4, "r²SCAN": 1.91, "PBEsol": 1.98, "LDA": 2.82, "HSE06": 1.69}, {"member": "n = 2 (Zn28Mg16Sn2O48)", "r²SCAN+rVV10": 2.15, "r²SCAN": 2.12, "PBEsol": 2.35, "LDA": 2.03}], "agreement": {"margin": 0.015, "all methods": {"on_each_member's_sign": {"agree": 3, "disagree": 0}, "on_each_pair's_order": {"agree": 2, "disagree": 1}}, "r²SCAN against r²SCAN+rVV10": {"on_each_member's_sign": {"agree": 3, "disagree": 0}, "on_each_pair's_order": {"agree": 2, "disagree": 1}, "mean_difference": -0.193, "mean_absolute_difference_as_percent_of_the_mean_size": 9.7, "mean_absolute_difference_in_changes_between_members_as_percent_of_their_mean_size": 48.4}, "PBEsol against r²SCAN+rVV10": {"on_each_member's_sign": {"agree": 3, "disagree": 0}, "on_each_pair's_order": {"agree": 2, "disagree": 1}, "mean_difference": -0.0967, "mean_absolute_difference_as_percent_of_the_mean_size": 11.5, "mean_absolute_difference_in_changes_between_members_as_percent_of_their_mean_size": 65.3}, "LDA against r²SCAN+rVV10": {"on_each_member's_sign": {"agree": 3, "disagree": 0}, "on_each_pair's_order": {"agree": 3, "disagree": 0}, "mean_difference": 0.1, "mean_absolute_difference_as_percent_of_the_mean_size": 9.0, "mean_absolute_difference_in_changes_between_members_as_percent_of_their_mean_size": 56.8}, "HSE06 against r²SCAN+rVV10": {"on_each_member's_sign": {"agree": 2, "disagree": 0}, "on_each_pair's_order": {"agree": 1, "disagree": 0}, "mean_difference": -0.425, "mean_absolute_difference_as_percent_of_the_mean_size": 22.1, "mean_absolute_difference_in_changes_between_members_as_percent_of_their_mean_size": 60.0}}}, {"quantity": "the wurtzite phase's d33 with its plane clamped, in pm/V", "methods_and_checks": ["DFT, for one domain at 0 K, from structures that the learned potential PET-MAD proposed. Each functional has its own relaxations. Against measurements, the constants d of stress-free cells in r²SCAN+rVV10 had errors of +71 to +122% (2 values) in ZnO and its alloys."], "members": [{"member": "n = 0 (Zn32Mg16O48)", "r²SCAN+rVV10": 7.35, "r²SCAN": 7.04, "PBEsol": 7.26, "LDA": 7.02, "HSE06": 6.65}, {"member": "n = 1 (Zn30Mg16SnO48)", "note": "Its own record lists a doubt. The wurtzite phase's softest strain has a modulus of 36 GPa in r²SCAN+rVV10, 40 GPa in r²SCAN, 37 GPa in PBEsol, 25 GPa in LDA and 44 GPa in HSE06, so the constants d that involve it are uncertain. The wurtzite phase's ions don't respond linearly to strains of ±0.5% in r²SCAN+rVV10, so its linear values may hold only for much smaller ones.", "r²SCAN+rVV10": 21.85, "r²SCAN": 13.8, "PBEsol": 15.4, "LDA": 29.28, "HSE06": 11.2}, {"member": "n = 2 (Zn28Mg16Sn2O48)", "r²SCAN+rVV10": 19.02, "r²SCAN": 21.25, "PBEsol": 26.45, "LDA": 15.81}], "agreement": {"margin": 0.05, "all methods": {"on_each_member's_sign": {"agree": 3, "disagree": 0}, "on_each_pair's_order": {"agree": 2, "disagree": 1}}, "r²SCAN against r²SCAN+rVV10": {"on_each_member's_sign": {"agree": 3, "disagree": 0}, "on_each_pair's_order": {"agree": 2, "disagree": 1}, "mean_difference": -2.04, "mean_absolute_difference_as_percent_of_the_mean_size": 22.0, "mean_absolute_difference_in_changes_between_members_as_percent_of_their_mean_size": 70.9}, "PBEsol against r²SCAN+rVV10": {"on_each_member's_sign": {"agree": 3, "disagree": 0}, "on_each_pair's_order": {"agree": 2, "disagree": 1}, "mean_difference": 0.297, "mean_absolute_difference_as_percent_of_the_mean_size": 29.0, "mean_absolute_difference_in_changes_between_members_as_percent_of_their_mean_size": 95.7}, "LDA against r²SCAN+rVV10": {"on_each_member's_sign": {"agree": 3, "disagree": 0}, "on_each_pair's_order": {"agree": 3, "disagree": 0}, "mean_difference": 1.3, "mean_absolute_difference_as_percent_of_the_mean_size": 22.7, "mean_absolute_difference_in_changes_between_members_as_percent_of_their_mean_size": 73.4}, "HSE06 against r²SCAN+rVV10": {"on_each_member's_sign": {"agree": 2, "disagree": 0}, "on_each_pair's_order": {"agree": 1, "disagree": 0}, "mean_difference": -5.68, "mean_absolute_difference_as_percent_of_the_mean_size": 38.9, "mean_absolute_difference_in_changes_between_members_as_percent_of_their_mean_size": 68.6}}}, {"quantity": "the wurtzite phase's thickness coupling kt², in %", "methods_and_checks": ["DFT, for one domain at 0 K, from structures that the learned potential PET-MAD proposed. Each functional has its own relaxations. This quantity wasn't checked against measurements in ZnO."], "members": [{"member": "n = 0 (Zn32Mg16O48)", "r²SCAN+rVV10": 12.8, "r²SCAN": 11.7, "PBEsol": 11.2, "LDA": 11.9, "HSE06": 10.9}, {"member": "n = 1 (Zn30Mg16SnO48)", "note": "Its own record lists a doubt. The wurtzite phase's ions don't respond linearly to strains of ±0.5% in r²SCAN+rVV10, so its linear values may hold only for much smaller ones.", "r²SCAN+rVV10": 37.3, "r²SCAN": 24.4, "PBEsol": 25.4, "LDA": 45.5, "HSE06": 19.8}, {"member": "n = 2 (Zn28Mg16Sn2O48)", "r²SCAN+rVV10": 29.2, "r²SCAN": 33.1, "PBEsol": 37.8, "LDA": 24.0}], "agreement": {"margin": 0.15, "all methods": {"on_each_member's_sign": {"agree": 3, "disagree": 0}, "on_each_pair's_order": {"agree": 2, "disagree": 1}}, "r²SCAN against r²SCAN+rVV10": {"on_each_member's_sign": {"agree": 3, "disagree": 0}, "on_each_pair's_order": {"agree": 2, "disagree": 1}, "mean_difference": -3.37, "mean_absolute_difference_as_percent_of_the_mean_size": 22.6, "mean_absolute_difference_in_changes_between_members_as_percent_of_their_mean_size": 68.6}, "PBEsol against r²SCAN+rVV10": {"on_each_member's_sign": {"agree": 3, "disagree": 0}, "on_each_pair's_order": {"agree": 2, "disagree": 1}, "mean_difference": -1.63, "mean_absolute_difference_as_percent_of_the_mean_size": 27.9, "mean_absolute_difference_in_changes_between_members_as_percent_of_their_mean_size": 83.7}, "LDA against r²SCAN+rVV10": {"on_each_member's_sign": {"agree": 3, "disagree": 0}, "on_each_pair's_order": {"agree": 3, "disagree": 0}, "mean_difference": 0.7, "mean_absolute_difference_as_percent_of_the_mean_size": 18.0, "mean_absolute_difference_in_changes_between_members_as_percent_of_their_mean_size": 54.7}, "HSE06 against r²SCAN+rVV10": {"on_each_member's_sign": {"agree": 2, "disagree": 0}, "on_each_pair's_order": {"agree": 1, "disagree": 0}, "mean_difference": -9.7, "mean_absolute_difference_as_percent_of_the_mean_size": 38.7, "mean_absolute_difference_in_changes_between_members_as_percent_of_their_mean_size": 63.7}}}, {"quantity": "the wurtzite phase's C33, in GPa", "methods_and_checks": ["DFT, for one domain at 0 K, from structures that the learned potential PET-MAD proposed. Each functional has its own relaxations. Against measurements, the stiffness of stress-free cells in r²SCAN+rVV10 had errors of −19 to +14% (5 values) in ZnO and its alloys."], "members": [{"member": "n = 0 (Zn32Mg16O48)", "r²SCAN+rVV10": 197.0, "r²SCAN": 197.0, "PBEsol": 190.0, "LDA": 206.0, "HSE06": 198.0}, {"member": "n = 1 (Zn30Mg16SnO48)", "note": "Its own record lists a doubt. The wurtzite phase's ions don't respond linearly to strains of ±0.5% in r²SCAN+rVV10, so its linear values may hold only for much smaller ones.", "r²SCAN+rVV10": 110.0, "r²SCAN": 138.0, "PBEsol": 129.0, "LDA": 96.0, "HSE06": 151.0}, {"member": "n = 2 (Zn28Mg16Sn2O48)", "r²SCAN+rVV10": 113.0, "r²SCAN": 100.0, "PBEsol": 89.0, "LDA": 128.0}], "agreement": {"margin": 1.5, "all methods": {"on_each_member's_sign": {"agree": 3, "disagree": 0}, "on_each_pair's_order": {"agree": 2, "disagree": 1}}, "r²SCAN against r²SCAN+rVV10": {"on_each_member's_sign": {"agree": 3, "disagree": 0}, "on_each_pair's_order": {"agree": 2, "disagree": 1}, "mean_difference": 5.0, "mean_absolute_difference_as_percent_of_the_mean_size": 9.8, "mean_absolute_difference_in_changes_between_members_as_percent_of_their_mean_size": 47.1}, "PBEsol against r²SCAN+rVV10": {"on_each_member's_sign": {"agree": 3, "disagree": 0}, "on_each_pair's_order": {"agree": 2, "disagree": 1}, "mean_difference": -4.0, "mean_absolute_difference_as_percent_of_the_mean_size": 11.9, "mean_absolute_difference_in_changes_between_members_as_percent_of_their_mean_size": 49.4}, "LDA against r²SCAN+rVV10": {"on_each_member's_sign": {"agree": 3, "disagree": 0}, "on_each_pair's_order": {"agree": 3, "disagree": 0}, "mean_difference": 3.33, "mean_absolute_difference_as_percent_of_the_mean_size": 9.0, "mean_absolute_difference_in_changes_between_members_as_percent_of_their_mean_size": 33.3}, "HSE06 against r²SCAN+rVV10": {"on_each_member's_sign": {"agree": 2, "disagree": 0}, "on_each_pair's_order": {"agree": 1, "disagree": 0}, "mean_difference": 21.0, "mean_absolute_difference_as_percent_of_the_mean_size": 13.7, "mean_absolute_difference_in_changes_between_members_as_percent_of_their_mean_size": 46.0}}}]}